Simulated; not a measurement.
{"formula": "Sr6AlSi2", "space_group": "C2/m", "property": "Bader charges", "method": {"name": "r²SCAN, with Bader's analysis of the density", "program": "our DFT code", "known_error": "In our tests on over 100 crystals, our DFT code's and VASP's mean charges of an element differed by 0.01 e in the median, and by about 0.3 e at most, in perchlorates, where our DFT code's match a calculation with all the electrons."}, "notes": ["Sites are numbered by element in the order of the structure's list, and are given only where an element's atoms differ by 0.05 e or more.", "A Bader charge is not an oxidation state: in a salt it's usually smaller, and in an alloy it also counts how the atoms share the space.", "Our own script averages the atoms' charges, and gives any maximum of the density on a bond between two like atoms of a non-metal or metalloid to those atoms.", "Electrons between the atoms, as in an electride, count as an atom's unless the density has a maximum there."], "caution": "The crystal's structure or ground state is in some doubt; see the notes after the results.", "values": {"mean_charges_e": {"Sr": 1.16, "Al": -2.22, "Si": -2.03}, "charges_of_unlike_sites_e": {"Sr1": 1.12, "Sr2": 1.08, "Sr3": 1.1, "Sr4": 1.09, "Sr5": 1.11, "Sr6": 1.05, "Sr7": 1.09, "Sr8": 1.09, "Sr9": 1.24, "Sr10": 1.18, "Sr11": 1.21, "Sr12": 1.22, "Sr13": 1.16, "Sr14": 1.18, "Sr15": 1.17, "Sr16": 1.18, "Al1": -1.92, "Al2": -2.13, "Al3": -2.66, "Al4": -2.57, "Al5": -1.63, "Si1": -1.88, "Si2": -1.95, "Si3": -2.34, "Si4": -1.91, "Si5": -1.98, "Si6": -2.35, "Si7": -1.9, "Si8": -1.89}, "mean_basin_volumes_Å3": {"Sr": 26.0, "Al": 65.5, "Si": 44.1}, "electrons_outside_the_atoms_per_formula_unit": 0.68}, "structure": {"cell": {"a": 15.711, "b": 10.58, "c": 31.278, "beta": 93.27}, "sites": [["Sr", "4i", 0.018, 0, 0.3897], ["Sr", "4i", 0.0235, 0, 0.8919], ["Sr", "4i", 0.2182, 0, 0.9851], ["Sr", "4i", 0.2188, 0, 0.4923], ["Sr", "4i", 0.2719, 0, 0.267], ["Sr", "4i", 0.2897, 0, 0.7598], ["Sr", "4i", 0.4642, 0, 0.8615], ["Sr", "4i", 0.4816, 0, 0.3586], ["Sr", "8j", 0.089, 0.21, 0.7947], ["Sr", "8j", 0.0895, 0.2284, 0.2954], ["Sr", "8j", 0.0907, 0.2717, 0.0433], ["Sr", "8j", 0.092, 0.2837, 0.5461], ["Sr", "8j", 0.1623, 0.1912, 0.6691], ["Sr", "8j", 0.1621, 0.3054, 0.4186], ["Sr", "8j", 0.1653, 0.3248, 0.9143], ["Sr", "8j", 0.1736, 0.1759, 0.167], ["Al", "2a", 0, 0, 0], ["Al", "2c", 0, 0, 0.5], ["Al", "4i", 0.2429, 0, 0.8712], ["Al", "4i", 0.2518, 0, 0.3781], ["Al", "4i", 0.4787, 0, 0.2424], ["Si", "4i", 0.0463, 0, 0.7213], ["Si", "4i", 0.06, 0, 0.2248], ["Si", "4i", 0.1638, 0, 0.0803], ["Si", "4i", 0.1882, 0, 0.5941], ["Si", "4i", 0.3143, 0, 0.6568], ["Si", "4i", 0.3545, 0, 0.1773], ["Si", "4i", 0.4469, 0, 0.527], ["Si", "4i", 0.4482, 0, 0.0269]], "relaxed_in": "r²SCAN", "starting_structure": "a calculated one from the Alexandria database"}, "ground_state": {"method": "r²SCAN", "program": "our DFT code", "energy_above_hull_meV_per_atom": 68, "magnetic_order": "ferrimagnetic"}, "notes_on_the_results": {"notes": ["The density has maxima away from the nuclei, whose 0.68 electrons per formula unit belong to no atom.", "The basins leave out 5% of the cell, where the density is under 0.001 electrons per bohr³ or belongs to no atom.", "The remaining notes are on the crystal's structure and ground state.", "The crystal's relaxation began in space group Immm with 18 atoms in the primitive cell, and didn't keep that symmetry.", "DFT often gives a metal weak moments that the real one lacks, so this one's may not be real."]}, "run_times": {"this_property": ["Our DFT code, r²SCAN single point with Bader charges, with its SCF unconverged (72 atoms, 48 k-points, spin-polarised): 44 min on 16 vCPUs (AMD EPYC).", "Our DFT code, r²SCAN single point with Bader charges (72 atoms, 48 k-points, spin-polarised): 53 min on 32 vCPUs (Intel Xeon).", "Together these used 40 vCPU-hours."]}}